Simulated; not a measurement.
{"formula": "La2Ir4ZnP3", "space_group": "P-4m2", "property": "plasma frequency and Fermi velocity", "method": {"name": "r²SCAN", "program": "The DFT code and BoltzTraP2 26.3.1", "known_error": "In our tests on 28 metals, its plasma frequencies missed the measured ones by 13% in the median and were mostly too high, most of all in the magnets Fe and FeSn, at 1.7 and 2.6 times the measured."}, "notes": ["BoltzTraP2 interpolated the bands from 312 irreducible k-points. The sums over the Fermi surface are at 300 K, without spin–orbit coupling. The plasma frequency is Drude's, unscreened. All electrons are taken to have one mean free path λ, which isn't calculated. Correlations that make electrons heavier are left out."], "values": {"plasma_frequency_eV": 3.13, "rms_fermi_velocity_1e5_m_per_s": 4.01, "resistivity_times_mean_free_path_1e-16_ohm_m2": 21.7, "lowest_plasma_frequency_eV": 1.9, "highest_plasma_frequency_eV": 3.59, "resistivity_times_mean_free_path_along_best_axis_1e-16_ohm_m2": 16.7, "resistivity_times_mean_free_path_along_worst_axis_1e-16_ohm_m2": 53.2}, "structure": {"cell": {"a": 4.143, "c": 10.003}, "sites": [["La", "2g", 0, 0.5, 0.2548], ["Ir", "1a", 0, 0, 0], ["Ir", "1b", 0.5, 0.5, 0], ["Ir", "2g", 0, 0.5, 0.6333], ["Zn", "1c", 0.5, 0.5, 0.5], ["P", "1d", 0, 0, 0.5], ["P", "2g", 0, 0.5, 0.8657]], "relaxed_in": "r²SCAN", "starting_structure": "a calculated one from the Alexandria database"}, "ground_state": {"method": "r²SCAN", "program": "dft", "energy_above_hull_meV_per_atom": 56, "magnetic_order": "none"}, "notes_on_the_results": {"notes": ["The plasma frequency is 3.59 eV in the ab plane and 1.90 along c, with a root mean square of 3.13. On their own k-mesh, these sums have 0.40 states per eV and atom at the Fermi level.", "The resistivity times λ is 16.7 × 10⁻¹⁶ Ω m² in the ab plane and 53.2 along c, with a harmonic mean of 21.7."]}, "run_times": {"this_property": ["r²SCAN single point with band energies (10 atoms, 256 k-points, bands at 56 k-points): 21 s on 4 vCPUs (AMD EPYC).", "r²SCAN single point with band energies, 4 runs (10 atoms, 256 k-points): from 12 s (bands at 126 k-points) to 24 s (bands at 320 k-points) on 16 vCPUs (AMD EPYC), summing to 77 s.", "BoltzTraP2, band interpolation and Boltzmann transport, 3 runs (10 atoms, 8 bands): from 3 s (56 irreducible k-points) to 4 s (312 irreducible k-points) on 4 vCPUs (AMD EPYC), summing to 10 s.", "Together these used 23 vCPU-minutes."]}}